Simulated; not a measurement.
{"formula": "Ba5Y8Ni4O21", "space_group": "I4/m", "property": "refractive index and optical absorption", "method": {"name": "r²SCAN+U by independent particles, moved to HSE06's gap, without excitons, local fields, phonons or spin–orbit coupling", "program": "dft", "known_error": "We have no test on magnets, and in our tests on 54 other crystals with direct gaps over 1.2 eV, it missed the refractive index measured below the gap by 3% on average."}, "notes": ["In a magnet one shift for all transitions is crude, and those within an ion's own shell, which colour many such crystals, are missing.", "The onsets share the error of HSE06's gap. In our tests on 44 magnetic insulators of 3d metals, HSE06 missed the measured gap, mostly an edge of absorption, by 0.7 eV on average, and was usually too wide.", "Coordinates of k are in the reciprocal axes of the conventional cell.", "The remaining notes are on the crystal's structure and ground state.", "In our tests on oxides of divalent Mn or Ni, the gap in r²SCAN with a U was mostly too narrow, by up to 1.8 eV.", "r²SCAN+U can choose the wrong magnetic order, or give one to a crystal that really has none."], "caution": "Some of these results are doubtful; see the notes after them.", "structure": {"cell": {"a": 13.708, "c": 5.694}, "sites": [["Ba", "2a", 0, 0, 0], ["Ba", "8h", 0.1377, 0.4624, 0], ["Y", "8h", 0.1667, 0.7502, 0], ["Y", "8h", 0.3562, 0.5882, 0], ["Ni", "8h", 0.0406, 0.2454, 0], ["O", "2b", 0, 0, 0.5], ["O", "8h", 0.0367, 0.6308, 0], ["O", "16i", 0.0476, 0.8213, 0.2486], ["O", "16i", 0.1466, 0.2593, 0.2448]], "relaxed_in": "r²SCAN+U (U = 2.4 eV on Ni)", "starting_structure": "a guess, made by putting other elements into another crystal's structure, and relaxing or resizing it with learned potentials"}, "values": {"refractive_index_at_long_wavelengths": 2.0, "electronic_permittivity": 3.99, "refractive_index_at_589_nm": 2.04, "refractive_index_at_589_nm_by_polarisation": {"across c": 2.04, "along c": 2.02}, "birefringence_at_long_wavelengths": 0.018, "birefringence_at_589_nm": 0.02, "abbe_number": 36, "onset_of_direct_absorption_at_1_per_μm_eV": 4.05, "onset_above_band_gap_eV": 0.67, "onset_of_direct_absorption_at_10_per_μm_eV": 5.39, "direct_absorption_at_589_nm_per_μm": 0, "efficiency_of_an_ideal_solar_cell_0.5_μm_thick_by_direct_absorption_percent": 0.1}, "ground_state": {"method": "r²SCAN+U", "program": "dft", "energy_above_hull_meV_per_atom": 0, "magnetic_order": "ferrimagnetic", "kind_of_order_is_decided_in_this_method": false}, "notes_on_the_results": {"notes": ["Every transition is moved up by 1.04 eV, which makes the least direct gap 3.44 eV, as in HSE06. The band gap in HSE06 is 3.38 eV, and without a phonon or the flip of a spin nothing is absorbed between the two.", "The transition across r²SCAN+U's least direct gap, at the zone-boundary point k = (1, 0, 0), is forbidden or nearly so: its Kane energy 2|p|²/m is under 0.01 eV. The first transition at that point whose mean Kane energy is 1 eV or more lies 2.56 eV higher.", "Direct absorption that is under 1 per μm, but can still matter in a thick piece, begins at the least direct gap of 3.44 eV.", "Some polarisation reaches 1 per μm at 4.00 eV, and at 4.23 eV all of them do, a spread of 0.22 eV. By axis, it is first reached at 4.02 eV across c and 4.23 eV along c. In between, the strongest absorption falls back to 1.8 per μm, at 4.19 eV.", "The order of its spins splits polarisations that the given structure makes alike, so the spread of the onsets is unsure, and the birefringence may owe something to that order.", "The remaining notes are on the crystal's structure and ground state.", "The magnetic order is undecided, since the lowest states are too close to rank with confidence.", "The gap depends on the order: in r²SCAN+U and on the same k-points, another state, with opposed spins and no net moment, has a gap that is 0.32 eV wider."]}, "run_times": {"this_property": ["HSE06 single point (38 atoms, 24 k-points, spin-polarised): 92 s on 32 vCPUs (AMD EPYC).", "r²SCAN+U single point with independent-particle optics (38 atoms, 96 k-points, 48-point k-mesh for the optics, 369 bands, k·p interpolation between the k-points, spin-polarised): 5.7 min on 16 vCPUs (AMD EPYC).", "r²SCAN+U single point with independent-particle optics (38 atoms, 96 k-points, 1 k-point for the optics, 139 empty bands, spin-polarised): 5.3 min on 16 vCPUs (AMD EPYC).", "Together these used 3.8 vCPU-hours."]}}